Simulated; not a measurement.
{"formula": "Ba8ZrTi7O24", "space_group": "I4mm", "property": "barrier to an ion's migration", "of": {"ion": "Ba", "charge": 2, "mechanism": "interstitial", "path": "the easiest"}, "method": {"name": "a search for hops in the learned potential PET-MAD, which gave no path to be calculated in r²SCAN", "program": "UPET 0.3.1 and ASE 3.30", "known_error": "For insulators' own interstitials we have compared only four barriers with measurements, and plain r²SCAN was 0.2 to 0.4 eV too low for F in three fluorites, and 0.06 for Ag in AgBr."}, "notes": ["Within one search, any second potential only recalculates the energies, with no atom moved, and its figures aren't given here.", "The remaining notes are on the crystal's structure and ground state.", "The gap in r²SCAN is typically 20 to 30% too narrow, by our tests."], "values": {"barrier_eV": null}, "structure": {"cell": {"a": 8.01, "c": 16.438}, "sites": [["Ba", "8c", 0.2455, 0.2455, 0], ["Ba", "8c", 0.2481, 0.2481, 0.2528], ["Zr", "2a", 0, 0, 0.6266], ["Ti", "2a", 0, 0, 0.1312], ["Ti", "2a", 0, 0, 0.3795], ["Ti", "2a", 0, 0, 0.8773], ["Ti", "4b", 0, 0.5, 0.1321], ["Ti", "4b", 0, 0.5, 0.381], ["O", "2a", 0, 0, 0.2433], ["O", "2a", 0, 0, 0.4918], ["O", "2a", 0, 0, 0.7503], ["O", "2a", 0, 0, 0.9914], ["O", "4b", 0, 0.5, 0.2431], ["O", "4b", 0, 0.5, 0.4911], ["O", "8d", 0.2487, 0, 0.1222], ["O", "8d", 0.2489, 0, 0.3712], ["O", "8d", 0.2512, 0, 0.8719], ["O", "8d", 0.2592, 0, 0.6199]], "relaxed_in": "r²SCAN", "starting_structure": "an ordered model of a disordered alloy, made by putting other elements into a structure from the Materials Project or the Crystallography Open Database and relaxing it with the learned potential PET-OMat"}, "ground_state": {"method": "r²SCAN", "program": "dft", "energy_above_hull_meV_per_atom": 5, "magnetic_order": "none"}, "notes_on_the_results": {"notes": ["No barrier is given, since in the learned potential PET-MAD the atoms round the interstitial rearrange too far for it to be followed from site to site, which can be a sign that the crystal itself is unstable. That rests on structures that the potential relaxed and DFT didn't."]}, "run_times": {"this_property": ["The learned potential PET-MAD, relaxations and nudged elastic bands for an interstitial's hops, unfinished (81 atoms): 5.9 min on 16 vCPUs (AMD EPYC)."]}}